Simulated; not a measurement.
{"material": "amorphous Ta₅₈Ge₃₁Al₁₁ oxide", "nominal_atomic_percent": {"Al": 3.4, "Ge": 9.58, "O": 69.09, "Ta": 17.93}, "how_its_cells_were_made": "The learned potential PET-MAD-S 1.6 cooled 6 melts of about 100 atoms (starting temperature 3900 to 4300 K) at 87 to 94 K/ps, with its pressure corrected to DFT's, to 45% of their starting temperature, and then to 300 K in a few ps. VASP, in r²SCAN+rVV10 without spin, then relaxed each glass's atoms and volume at 0 K. Springs kept the hot anions from pairing. So fast a quench leaves more disorder than a real glass has, and the composition may really crystallise or unmix.", "cell": "Number 1 of 6. One cell's values scatter about the glass's.", "atoms_in_the_cell": {"Al": 4, "Ge": 9, "O": 69, "Ta": 18}, "structure": {"method": "A learned potential's quench, last relaxed in r²SCAN+rVV10 by our DFT code.", "cubic_cell_side_angstrom": 11.309, "positions_angstrom": {"Al": [[1.21, 5.5, 6.42], [3.0, 9.06, 5.95], [7.0, 9.59, 5.69], [1.03, 11.1, 5.07]], "Ge": [[1.16, 9.86, 10.83], [1.82, 2.27, 3.19], [10.3, 8.74, 1.43], [7.88, 4.82, 6.76], [3.81, 3.68, 5.41], [10.27, 6.55, 8.45], [5.06, 1.6, 10.8], [10.05, 0.15, 2.71], [7.97, 2.54, 10.41]], "O": [[0.79, 0.17, 10.11], [1.65, 6.54, 5.11], [2.02, 10.4, 0.93], [2.86, 5.01, 0.59], [3.48, 7.05, 2.7], [4.45, 2.13, 5.84], [0.56, 6.2, 7.88], [10.77, 2.19, 8.18], [9.29, 10.08, 1.94], [3.73, 10.68, 5.86], [9.51, 1.73, 10.74], [10.56, 6.28, 3.86], [3.64, 9.75, 2.87], [2.55, 4.2, 6.51], [5.91, 9.83, 4.32], [6.26, 10.67, 6.93], [9.85, 8.24, 8.24], [4.53, 7.49, 10.37], [7.44, 5.59, 5.23], [4.2, 7.97, 5.22], [8.79, 1.3, 2.94], [0.31, 8.41, 2.52], [7.69, 5.35, 1.97], [4.16, 3.06, 10.54], [0.14, 4.09, 6.15], [6.61, 9.56, 10.01], [10.63, 8.17, 5.69], [9.27, 5.39, 7.59], [4.44, 0.38, 0.54], [1.41, 1.4, 5.95], [10.04, 6.18, 10.15], [2.48, 1.92, 1.6], [5.06, 0.81, 9.23], [8.09, 3.11, 6.44], [9.24, 3.82, 4.0], [6.68, 1.88, 0.06], [3.04, 3.48, 3.79], [6.91, 0.9, 5.06], [4.41, 6.81, 7.58], [5.01, 4.78, 2.4], [6.73, 8.05, 6.46], [0.23, 10.54, 6.64], [10.9, 9.22, 11.17], [2.05, 0.57, 3.66], [7.28, 6.72, 10.88], [2.07, 2.95, 8.68], [9.28, 7.38, 1.25], [9.54, 1.36, 5.7], [2.29, 8.27, 7.34], [10.18, 4.68, 1.33], [6.68, 3.25, 3.92], [4.63, 0.83, 3.29], [4.21, 9.36, 8.58], [1.31, 5.05, 2.78], [8.68, 9.87, 5.6], [9.11, 11.08, 7.99], [6.04, 6.93, 3.91], [11.14, 0.9, 1.46], [6.38, 5.35, 7.49], [7.73, 2.14, 8.74], [1.65, 9.34, 4.83], [2.0, 8.62, 10.0], [5.78, 8.42, 1.6], [4.8, 5.05, 5.08], [2.68, 5.66, 9.35], [10.92, 10.94, 4.05], [0.22, 2.78, 3.45], [0.91, 3.23, 10.97], [8.18, 4.2, 10.71]], "Ta": [[0.47, 7.78, 4.34], [3.23, 0.08, 2.0], [8.21, 2.23, 4.49], [2.56, 4.02, 10.24], [3.15, 5.27, 2.39], [9.13, 1.57, 7.51], [6.6, 5.08, 3.39], [1.01, 2.74, 7.1], [3.13, 7.54, 8.82], [10.73, 4.59, 3.11], [9.99, 9.61, 6.89], [5.63, 10.44, 8.65], [5.05, 0.47, 5.02], [5.63, 6.6, 6.15], [8.88, 5.75, 0.31], [6.08, 8.06, 11.11], [4.86, 8.4, 3.38], [0.01, 1.58, 11.08]]}}, "density": {"method": "The volume that VASP's r²SCAN+rVV10 gave after the learned potential's quench.", "known_error": "It was 4% from the measured density (root mean square) in 45 oxide glasses and dense films.", "g_per_cm3": 5.88}, "thermal_conductivity": {"method": "Calculated by the harmonic theory of Allen and Feldman, in r²SCAN+rVV10 without spin, by our plane-wave PAW DFT code. That relaxed the cell's atoms again at its volume, to 0.003 eV/Å, and found its force constants by perturbation theory, at 500 eV and Γ. They were interpolated to 4×4×4 wavevectors, with the long-ranged forces of the Born charges. A mode's diffusivity sums its couplings to the others by the heat flux, and we gave that sum's delta function a Gaussian's standard deviation of 1.1 meV, which is four spacings of the lower half of the modes. The modes have Bose–Einstein statistics, and the structure is frozen at every temperature. Anharmonicity, the long free paths of sound waves, any electrons' heat and a film's interfaces are left out.", "known_error": "It usually reads low, and it failed its check on films. For about 55 bulk oxide glasses at room temperature, it gave a median 0.8 of the measured value, and 0.65 to 1.1 for eight in ten. About a quarter of those were measured as diffusivities, which we multiplied by our own heat capacities. For 19 oxide and nitride films the median was 0.8 too, but that range was 0.5 to 1.6, and it predicted the changes between one laboratory's films no better than assuming none. In–Zn and In–Ga–Zn oxides read 0.45 to 0.75, and no oxide of Hf or Zr could be checked. Other temperatures are nearly unchecked, and the cold values can be much lower still, as Si₃N₄'s was at 100 K.", "at_300_k_w_per_m_k": 0.646, "along_x_y_and_z_at_300_k_w_per_m_k": [0.611, 0.731, 0.597], "by_temperature_w_per_m_k": {"100 K": 0.371, "150 K": 0.481, "200 K": 0.555, "250 K": 0.607, "300 K": 0.646, "400 K": 0.699, "500 K": 0.731, "600 K": 0.751}}, "dielectric_response": {"method": "Perturbation theory in r²SCAN+rVV10 by our DFT code, on a shifted 2×2×2 mesh, with the ions' part from the harmonic modes at Γ. One soft mode can dominate that part in a cell.", "known_error": "These weren't themselves checked against measurements. In 356 oxide cells both constants were a median 2% above those of a method in VASP, whose static constant erred by about 25% against measured oxides. That one was 1.6 to 1.8 times too high for five of nine films with much La or Zr, and only 0.4 to 0.6 of the four highest measured constants, those of Nb₂O₅, SrTa₂O₆, LaLuO₃ and a bismuth borate.", "electronic_dielectric_constant": 3.56, "static_dielectric_constant": 12.2, "mean_born_charges_e": {"Al": 3.14, "Ge": 3.77, "O": -2.2, "Ta": 5.87}}, "run_times": ["r²SCAN+rVV10 relaxation, perturbation theory with a field and Allen–Feldman sums in our DFT code (100 atoms): 621 s on 16 vCPUs (AMD EPYC)."]}